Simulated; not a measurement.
{"formula": "Pr3Tl5", "space_group": "Cmcm", "property": "surface energy and work function", "of": {"face": "(1 1 1)", "termination": "Tl, with Tl at 0.13 Å and Pr at 0.31 Å beneath it as cut"}, "method": {"name": "r²SCAN on a slab", "program": "our DFT code", "known_error": "In our r²SCAN tests, work functions were 0.2 eV too low on average and up to 0.7 (37 faces of 16 crystals), and five elements' mean surface energies within 21% of measurement; compounds' are untested."}, "notes": ["The surface stress is rough: in our test on one face of a metal, it went from 0.8 to 1.9 N/m with the mesh and the thickness.", "The cut breaks 16.8 Pr–Tl (3.30 to 3.64 Å) and 10.8 Tl–Tl (3.13 to 3.37 Å) bonds per nm², for the two new faces together.", "The slab is bare and stoichiometric. A learned potential (PET-OMat) chose its cut and starting positions, from which r²SCAN relaxed it. A reconstruction may have been missed, and no other thickness was tried.", "The values leave out spin–orbit coupling.", "The remaining notes are on the crystal's structure and ground state.", "Pr is calculated as trivalent, with its 4f electrons held in the core, so their moment and levels are left out. Its PAW file is pslibrary's, regenerated with an added f projector that was set by agreement with VASP.", "The ground state's values with spin–orbit coupling are our DFT code's without it, plus the changes that VASP finds in r²SCAN, since our DFT code can't add it with our PAW files that hold 4f electrons in the core."], "structure": {"cell": {"a": 10.343, "b": 8.395, "c": 10.699}, "sites": [["Pr", "4c", 0, 0.1284, 0.25], ["Pr", "8e", 0.2971, 0, 0], ["Tl", "4c", 0, 0.5112, 0.25], ["Tl", "8f", 0, 0.1923, 0.5444], ["Tl", "8g", 0.215, 0.7928, 0.25]], "relaxed_in": "r²SCAN", "starting_structure": "a calculated one from the Materials Project", "slab": {"atoms": 32, "thickness_A": 11.1, "surface_cell": {"a": 6.66, "b": 12.6, "gamma": 83.8}}}, "values": {"surface_energy_J_per_m2": 0.79, "work_function_eV": 3.77, "tensile_surface_stress_averaged_over_directions_N_per_m": 0.8, "outer_atoms_move_out_from_slab_middle_A": {"Tl": -0.18}}, "ground_state": {"method": "r²SCAN", "program": "our DFT code", "energy_above_hull_meV_per_atom": 0, "magnetic_order_without_4f_moments": "none"}, "notes_on_the_results": {"notes": ["Another cut of this face gives 0.76 J/m²."]}, "run_times": {"this_property": ["The learned potential PET-OMat, first guess at the structure, which DFT may not use (16 atoms): 8 s on 4 vCPUs (Intel Xeon).", "The learned potential PET-OMat, screening and relaxations of candidate slabs, 3 runs (at most 112 atoms): from 39 s (1 face) to 5.6 min (13 faces) on 16 vCPUs (AMD EPYC), summing to 7.3 min.", "Our DFT code, r²SCAN relaxation in a fixed cell, 6 runs (cell with vacuum): from 26 s (16 atoms, 36 k-points, 5 steps) to 1.9 min (32 atoms, 18 k-points, 9 steps) on 16 vCPUs (AMD EPYC), summing to 8.1 min.", "Our DFT code, r²SCAN single point, 10 runs: from 24 s (16 atoms, 567 k-points) to 81 s (32 atoms, 45 k-points, cell with vacuum) on 16 vCPUs (AMD EPYC), summing to 8.9 min.", "Together these used 6.5 vCPU-hours.", "These runs were for 6 cuts of its faces together."]}}